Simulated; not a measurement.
{"material": "YNi₃ on Si(001)", "family": "metallic compounds on silicon and germanium", "design": {"semiconductor": "Si", "face": "(001)", "contact": "YNi3"}, "name": "YNi₃ on Si(001)", "semiconductor": "Si", "semiconductor_face": "(001)", "contact": "YNi3", "contact_structure": "relaxed from COD 2310248", "contact_space_group": "R-3m", "spin": "none, so any magnetic order is left out", "terminating_element": null, "segregated_element": null, "method": "Periodic cells of alternating semiconductor and contact, each with two interfaces and its own orientation of the contact, which takes the strain. The learned potential PET-MAD chose each cell's endings and arrangement. Our DFT code then relaxed all but the semiconductor's middle in r²SCAN (PAW, 480 eV). A barrier joins r²SCAN's Fermi level to the bulk's HSE06 band edges through the electrostatic potential in that middle, with spin–orbit coupling in the valence edge. It and the interface energy are means of the cell's two interfaces. The interface energy is against the bulk semiconductor and the strained contact, whose strain energy is the learned potential's, at the chemical potentials given, which are in the middle of any range that is left free, and against the pure element for any added atoms. That with no reservoir has each cell at the potentials that favour it least, of those that the two crystals allow. A relaxation has settled once its forces are under 0.12 eV/Å and the next step promises under 0.03 eV, or once they are under 0.35 eV/Å and two steps have gained under 0.03 eV.", "check_against_measurements": {"summary": "This method failed its comparison with measurements on such contacts. Against published barriers of 12 compound contacts on Si and Ge, half of them sputtered nitrides and most with one reading, it was 0.30 eV off (root mean square). The difference between two contacts was 0.36 eV off, which is worse than the 0.26 eV of predicting none, and had the right sign in only 7 of 18 pairs that differ by 0.2 eV or more. Three of the nitrides, including the worst miss, had an amorphous layer at the interface, which the calculation lacks, but it fails without them too. SiGe and interface energies are unchecked. So these values are this method's, and aren't known to be a real contact's.", "properties": {}}, "notes": ["every interface is clean and at 0 K; the search lets the outer 3 to 4 Å of each crystal mix, which for a reactive metal can take up most or all of the contact, as that may be only 11 Å thick", "the search is short and can miss the lowest arrangement, and the barriers have no image lowering or band bending", "the k-mesh is shifted to leave out the zone's centre, so states at a band's very edge aren't sampled; a negative barrier means that the Fermi level lies in the band, and its size is rough", "VASP supplied the band edges' small steps from the k-mesh to the true extrema, and the spin–orbit shift"], "caution": "Some of these results are doubtful; see the notes after them.", "electron_barrier_eV": 0.32, "hole_barrier_eV": 0.8, "hse06_band_gap_eV": 1.12, "interface_energy_J_per_m2": -0.08, "interface_energy_with_no_reservoir_J_per_m2": 0.36, "values_are": "means over the cells", "cells_without_a_result": 0, "barrier_standard_error_eV": 0.14, "barrier_standard_error_is": "from the 0.14 eV by which such a contact's cells usually scatter", "chemical_potentials_against_the_elements_eV": {"Si": 0.0, "Y": -0.72, "Ni": -0.24}, "cells": [{"contact_face": "(10-11)", "contact_strains_percent": [4.0, -5.9], "area_angstrom2": 118.4, "formula": "Ni87Si144Y38", "electron_barrier_eV": 0.32, "hole_barrier_eV": 0.8, "interface_energy_J_per_m2": -0.08, "k_mesh": [4, 4, 1], "largest_force_eV_per_angstrom": 0.031, "relaxation_settled": true, "thickest_mixed_layer_angstrom": 2.7, "contact_atoms": 125, "contact_atoms_over_3.6_angstrom_from_the_semiconductors": 82, "structure_from_the_learned_potential": {"lattice_angstrom": [[7.693, 7.693, 0.0], [-7.693, 7.693, 0.0], [2.781, 4.143, 39.75]], "species": ["Ni", "Ni", "Ni", "Ni", "Ni", "Ni", "Ni", "Ni", "Ni", "Y", "Y", "Y", "Y", "Ni", "Ni", "Ni", "Y", "Y", "Ni", "Si", "Ni", "Y", "Ni", "Ni", "Y", "Y", "Si", "Si", "Si", "Si", "Si", "Si", "Si", "Y", "Si", "Si", "Si", "Si", "Si", "Si", "Si", "Si", "Si", "Si", "Si", "Si", "Si", "Si", "Si", "Si", "Si", "Si", "Si", "Si", "Si", "Si", "Si", "Si", "Si", "Si", "Si", "Si", "Si", "Si", "Si", "Si", "Si", "Si", "Si", "Si", "Si", "Si", "Si", "Si", "Si", "Si", "Si", "Si", "Si", "Si", "Si", "Si", "Si", "Si", "Si", "Si", "Si", "Si", "Si", "Si", "Si", "Si", "Si", "Si", "Si", "Si", "Si", "Si", "Si", "Si", "Si", "Si", "Si", "Si", "Si", "Si", "Si", "Si", "Si", "Si", "Si", "Si", "Si", "Si", "Si", "Si", "Si", "Si", "Si", "Si", "Si", "Si", "Si", "Si", "Si", "Si", "Si", "Si", "Si", "Si", "Si", "Si", "Si", "Si", "Si", "Si", "Si", "Si", "Si", "Si", "Si", "Si", "Si", "Si", "Si", "Si", "Si", "Si", "Si", "Si", "Si", "Si", "Si", "Si", "Si", "Si", "Si", "Si", "Si", "Si", "Si", "Y", "Ni", "Y", "Si", "Y", "Si", "Si", "Si", "Si", "Ni", "Si", "Y", "Si", "Si", "Si", "Y", "Y", "Y", "Y", "Y", "Ni", "Ni", "Y", "Ni", "Ni", "Ni", "Ni", "Ni", "Ni", "Ni", "Ni", "Ni", "Ni", "Ni", "Ni", "Ni", "Ni", "Ni", "Ni", "Ni", "Ni", "Ni", "Ni", "Ni", "Ni", "Y", "Y", "Y", "Ni", "Ni", "Ni", "Y", "Y", "Y", "Ni", "Ni", "Ni", "Y", "Y", "Y", "Ni", "Ni", "Ni", "Ni", "Ni", "Ni", "Ni", "Ni", "Ni", "Ni", "Ni", "Ni", "Ni", "Ni", "Ni", "Ni", "Ni", "Ni", "Ni", "Ni", "Ni", "Y", "Y", "Y", "Ni", "Ni", "Ni", "Y", "Y", "Y", "Ni", "Ni", "Ni", "Y", "Y", "Y", "Ni", "Ni", "Ni", "Ni", "Ni", "Ni", "Ni", "Ni", "Ni", "Ni", "Ni", "Ni"], "cartesian_positions_angstrom": [[0.585, 4.05, -15.608], [0.594, 11.692, -15.551], [-2.014, 4.058, -15.558], [3.16, 11.741, -15.467], [3.053, 4.059, -15.505], [-1.962, 11.794, -15.463], [1.91, 9.78, -15.145], [-3.237, 9.74, -15.12], [-0.768, 2.071, -15.092], [4.261, 6.459, -14.458], [-0.499, 6.518, -14.2], [1.468, 13.812, -14.118], [1.789, 1.878, -14.033], [-3.399, 7.708, -13.916], [6.928, 7.668, -13.892], [1.896, 7.843, -13.778], [-0.643, 9.891, -13.755], [4.477, 9.649, -13.75], [-0.622, 3.896, -13.661], [-3.333, 11.401, -13.648], [1.996, 11.3, -13.375], [-3.138, 5.152, -13.207], [-0.458, 1.9, -12.438], [-3.663, 9.604, -12.337], [2.099, 4.897, -12.26], [-1.794, 13.276, -12.027], [-4.707, 7.555, -12.007], [3.229, 7.619, -11.885], [-7.282, 7.666, -11.784], [0.728, 7.768, -11.781], [0.629, 11.586, -11.562], [-0.703, 3.999, -11.513], [3.053, 11.328, -11.402], [-2.088, 7.872, -10.992], [-4.003, 5.716, -10.33], [-3.871, 10.365, -10.252], [0.162, 9.672, -10.258], [0.053, 5.857, -10.261], [3.733, 9.382, -10.27], [-0.026, 1.98, -10.257], [0.22, 13.538, -10.158], [3.871, 5.124, -9.968], [5.724, 9.55, -8.952], [1.933, 2.038, -8.919], [-1.894, 9.752, -8.895], [-1.963, 5.783, -8.932], [-1.834, 13.445, -8.848], [1.916, 5.705, -8.786], [1.95, 9.55, -8.768], [-5.684, 5.82, -8.712], [-1.95, 3.815, -7.574], [-1.95, 7.738, -7.549], [5.764, 7.698, -7.504], [-5.748, 7.806, -7.499], [-1.853, 11.568, -7.431], [1.955, 11.518, -7.46], [1.926, 7.645, -7.448], [1.864, 3.822, -7.419], [0.008, 0.012, -6.141], [-0.058, 3.842, -6.118], [3.87, 11.541, -6.125], [-3.846, 7.717, -6.132], [-3.847, 11.54, -6.126], [3.857, 7.679, -6.116], [-0.02, 7.685, -6.142], [0.051, 11.536, -6.088], [0.0, 1.923, -4.76], [0.0, 5.77, -4.76], [-3.846, 5.77, -4.76], [-3.846, 9.616, -4.76], [3.846, 5.77, -4.76], [3.846, 9.616, -4.76], [0.0, 9.616, -4.76], [0.0, 13.462, -4.76], [-5.77, 5.77, -3.4], [1.923, 1.923, -3.4], [-1.923, 1.923, -3.4], [-1.923, 5.77, -3.4], [-1.923, 9.616, -3.4], [5.77, 5.77, -3.4], [1.923, 5.77, -3.4], [1.923, 9.616, -3.4], [-5.77, 7.693, -2.04], [1.923, 3.846, -2.04], [-1.923, 3.846, -2.04], [-1.923, 7.693, -2.04], [-1.923, 11.539, -2.04], [5.77, 7.693, -2.04], [1.923, 7.693, -2.04], [1.923, 11.539, -2.04], [3.846, 11.539, -0.68], [-3.846, 7.693, -0.68], [0.0, 0.0, -0.68], [0.0, 3.846, -0.68], [0.0, 7.693, -0.68], [0.0, 11.539, -0.68], [3.846, 3.846, -0.68], [3.846, 7.693, -0.68], [-3.846, 5.77, 0.68], [-3.846, 9.616, 0.68], [0.0, 1.923, 0.68], [0.0, 5.77, 0.68], [0.0, 9.616, 0.68], [0.0, 13.462, 0.68], [3.846, 5.77, 0.68], [3.846, 9.616, 0.68], [-1.923, 1.923, 2.04], [-1.923, 5.77, 2.04], [1.923, 13.462, 2.04], [-5.77, 9.616, 2.04], [1.923, 5.77, 2.04], [1.923, 9.616, 2.04], [-1.923, 9.616, 2.04], [5.77, 5.77, 2.04], [-1.923, 3.846, 3.4], [-1.923, 7.693, 3.4], [-5.77, 7.693, 3.4], [1.923, 3.846, 3.4], [1.923, 7.693, 3.4], [1.923, 11.539, 3.4], [-1.923, 11.539, 3.4], [5.77, 7.693, 3.4], [0.0, 0.0, 4.76], [0.0, 3.846, 4.76], [-3.846, 3.846, 4.76], [-3.846, 7.693, 4.76], [3.846, 3.846, 4.76], [3.846, 7.693, 4.76], [0.0, 7.693, 4.76], [0.0, 11.539, 4.76], [-0.017, 1.927, 6.103], [0.042, 5.778, 6.137], [-3.833, 5.762, 6.098], [-3.886, 9.633, 6.104], [3.859, 5.778, 6.186], [3.82, 9.596, 6.11], [0.013, 9.605, 6.1], [-0.008, 13.46, 6.139], [-5.748, 5.762, 7.422], [1.887, 1.951, 7.455], [-1.933, 9.629, 7.417], [1.908, 9.559, 7.473], [5.751, 9.544, 7.461], [-1.908, 5.702, 7.461], [1.935, 5.805, 7.562], [5.802, 5.835, 7.607], [1.997, 11.51, 8.716], [-5.868, 7.698, 8.716], [-2.081, 7.697, 8.695], [1.905, 3.839, 8.86], [-1.914, 3.725, 8.851], [-1.809, 11.483, 8.858], [1.97, 7.726, 8.944], [5.828, 7.823, 9.076], [-4.031, 7.707, 10.104], [3.812, 11.499, 10.201], [-3.849, 11.41, 10.206], [0.004, 3.613, 10.284], [0.372, 11.658, 10.349], [-7.404, 7.492, 10.445], [3.75, 7.739, 10.471], [-1.665, 5.884, 10.728], [-1.203, 1.509, 10.926], [-1.649, 9.408, 10.902], [0.772, 7.645, 11.001], [-1.954, 13.406, 10.969], [-4.576, 5.786, 11.335], [-4.448, 9.572, 11.608], [0.87, 1.877, 11.669], [4.321, 9.702, 11.667], [0.829, 13.393, 11.742], [0.874, 9.914, 11.843], [2.006, 5.106, 12.04], [-0.5, 6.417, 13.24], [4.513, 6.248, 13.387], [-0.354, 12.301, 13.397], [-3.384, 7.53, 13.514], [2.657, 11.682, 13.473], [7.199, 7.768, 13.544], [-0.813, 3.522, 13.538], [2.162, 8.189, 13.684], [1.984, 2.073, 13.576], [-0.398, 10.013, 13.7], [-3.088, 11.048, 13.78], [4.628, 9.751, 13.854], [-0.636, 7.913, 14.796], [-5.713, 7.705, 14.926], [4.682, 7.753, 15.005], [0.812, 5.864, 15.004], [0.776, 13.43, 15.076], [3.207, 5.778, 15.09], [-1.729, 13.424, 15.107], [-1.821, 5.812, 15.14], [-4.374, 5.821, 15.387], [1.986, 3.794, 15.284], [-3.038, 3.814, 15.504], [-0.527, 11.459, 15.555], [0.711, 1.823, 15.712], [-4.38, 9.492, 15.742], [-1.886, 9.553, 15.822], [-1.718, 1.83, 15.823], [0.779, 9.494, 15.883], [3.332, 9.526, 15.897], [2.079, 7.534, 16.317], [7.18, 7.511, 16.26], [-3.036, 7.561, 16.267], [2.02, 11.805, 16.92], [-0.478, 4.173, 16.85], [-3.101, 11.877, 16.932], [2.016, 5.414, 17.238], [-0.499, 13.127, 17.295], [-3.024, 5.442, 17.318], [-0.498, 7.305, 17.582], [4.622, 7.303, 17.692], [-5.636, 7.304, 17.653], [-0.468, 1.51, 17.91], [-3.125, 9.216, 17.916], [2.048, 9.212, 17.971], [-0.545, 10.466, 18.215], [4.646, 10.49, 18.184], [2.043, 2.786, 18.12], [-0.493, 14.796, 18.988], [-3.052, 7.115, 18.985], [2.037, 7.097, 18.965], [-1.768, 5.163, 19.372], [3.332, 5.166, 19.347], [0.781, 12.848, 19.381], [0.762, 5.159, 19.349], [-1.797, 12.856, 19.367], [-4.359, 5.172, 19.374], [-0.499, 3.156, 19.676], [-3.09, 10.845, 19.694], [2.058, 10.852, 19.725], [5.91, 8.825, 20.018], [-4.364, 8.832, 20.046], [0.774, 8.83, 20.066], [0.789, 1.139, 20.035], [-1.81, 8.839, 20.054], [3.334, 8.826, 20.052], [-0.515, 6.896, 20.431], [4.622, 6.882, 20.47], [-5.645, 6.883, 20.458], [-0.508, 11.226, 21.26], [-3.078, 3.538, 21.238], [2.064, 3.517, 21.222], [-0.499, 4.799, 21.493], [4.61, 4.765, 21.48], [2.058, 12.492, 21.531], [-3.084, 6.696, 21.798], [2.043, 6.68, 21.791], [-0.499, 14.368, 21.821], [4.646, 8.599, 22.112], [-5.634, 8.554, 22.144], [-0.535, 8.561, 22.134], [-3.07, 9.843, 22.448], [2.05, 9.846, 22.43], [-0.5, 2.112, 22.334], [4.631, 6.457, 23.063], [-5.7, 6.456, 23.208], [-0.504, 6.456, 23.188], [-4.348, 4.551, 23.646], [0.774, 4.503, 23.611], [-1.84, 12.167, 23.63], [-1.801, 4.526, 23.567], [3.334, 4.494, 23.622], [0.811, 12.164, 23.68], [4.606, 10.229, 24.0], [2.026, 2.503, 23.972], [-0.519, 10.218, 23.961]]}, "structure_relaxed_in_r2scan": {"lattice_angstrom": [[7.693, 7.693, 0.0], [-7.693, 7.693, 0.0], [2.84, 4.137, 39.772]], "species": ["Ni", "Ni", "Ni", "Ni", "Ni", "Ni", "Ni", "Ni", "Ni", "Y", "Y", "Y", "Y", "Ni", "Ni", "Ni", "Y", "Y", "Ni", "Si", "Ni", "Y", "Ni", "Ni", "Y", "Y", "Si", "Si", "Si", "Si", "Si", "Si", "Si", "Y", "Si", "Si", "Si", "Si", "Si", "Si", "Si", "Si", "Si", "Si", "Si", "Si", "Si", "Si", "Si", "Si", "Si", "Si", "Si", "Si", "Si", "Si", "Si", "Si", "Si", "Si", "Si", "Si", "Si", "Si", "Si", "Si", "Si", "Si", "Si", "Si", "Si", "Si", "Si", "Si", "Si", "Si", "Si", "Si", "Si", "Si", "Si", "Si", "Si", "Si", "Si", "Si", "Si", "Si", "Si", "Si", "Si", "Si", "Si", "Si", "Si", "Si", "Si", "Si", "Si", "Si", "Si", "Si", "Si", "Si", "Si", "Si", "Si", "Si", "Si", "Si", "Si", "Si", "Si", "Si", "Si", "Si", "Si", "Si", "Si", "Si", "Si", "Si", "Si", "Si", "Si", "Si", "Si", "Si", "Si", "Si", "Si", "Si", "Si", "Si", "Si", "Si", "Si", "Si", "Si", "Si", "Si", "Si", "Si", "Si", "Si", "Si", "Si", "Si", "Si", "Si", "Si", "Si", "Si", "Si", "Si", "Si", "Si", "Si", "Si", "Si", "Si", "Y", "Ni", "Y", "Si", "Y", "Si", "Si", "Si", "Si", "Ni", "Si", "Y", "Si", "Si", "Si", "Y", "Y", "Y", "Y", "Y", "Ni", "Ni", "Y", "Ni", "Ni", "Ni", "Ni", "Ni", "Ni", "Ni", "Ni", "Ni", "Ni", "Ni", "Ni", "Ni", "Ni", "Ni", "Ni", "Ni", "Ni", "Ni", "Ni", "Ni", "Ni", "Y", "Y", "Y", "Ni", "Ni", "Ni", "Y", "Y", "Y", "Ni", "Ni", "Ni", "Y", "Y", "Y", "Ni", "Ni", "Ni", "Ni", "Ni", "Ni", "Ni", "Ni", "Ni", "Ni", "Ni", "Ni", "Ni", "Ni", "Ni", "Ni", "Ni", "Ni", "Ni", "Ni", "Ni", "Y", "Y", "Y", "Ni", "Ni", "Ni", "Y", "Y", "Y", "Ni", "Ni", "Ni", "Y", "Y", "Y", "Ni", "Ni", "Ni", "Ni", "Ni", "Ni", "Ni", "Ni", "Ni", "Ni", "Ni", "Ni"], "cartesian_positions_angstrom": [[0.526, 4.069, -15.584], [0.529, 11.708, -15.574], [-2.074, 4.078, -15.578], [3.128, 11.77, -15.493], [3.002, 4.081, -15.49], [-1.994, 11.826, -15.444], [1.869, 9.83, -15.208], [-3.274, 9.773, -15.164], [-0.806, 2.092, -15.124], [4.211, 6.462, -14.443], [-0.532, 6.52, -14.203], [1.415, 13.83, -14.116], [1.759, 1.93, -13.998], [-3.456, 7.732, -13.98], [6.869, 7.699, -13.915], [1.841, 7.91, -13.838], [-0.67, 9.912, -13.76], [4.408, 9.666, -13.794], [-0.736, 3.885, -13.641], [-3.368, 11.401, -13.617], [1.965, 11.318, -13.386], [-3.188, 5.168, -13.202], [-0.51, 1.879, -12.416], [-3.65, 9.572, -12.326], [2.12, 5.03, -12.218], [-1.828, 13.301, -11.992], [-4.708, 7.535, -12.019], [3.178, 7.677, -11.904], [-7.26, 7.674, -11.781], [0.725, 7.794, -11.8], [0.607, 11.582, -11.548], [-0.652, 3.989, -11.501], [2.989, 11.37, -11.38], [-2.071, 7.869, -10.935], [-4.002, 5.744, -10.342], [-3.832, 10.29, -10.208], [0.159, 9.665, -10.235], [0.058, 5.831, -10.243], [3.745, 9.415, -10.307], [-0.005, 1.959, -10.244], [0.212, 13.546, -10.161], [3.888, 5.014, -9.954], [5.725, 9.558, -8.964], [1.948, 1.997, -8.905], [-1.867, 9.733, -8.832], [-1.954, 5.781, -8.903], [-1.855, 13.439, -8.838], [1.944, 5.689, -8.794], [1.968, 9.541, -8.78], [-5.683, 5.815, -8.719], [-1.948, 3.806, -7.568], [-1.929, 7.725, -7.518], [5.756, 7.702, -7.511], [-5.746, 7.786, -7.484], [-1.845, 11.579, -7.419], [1.958, 11.509, -7.469], [1.941, 7.632, -7.455], [1.876, 3.809, -7.427], [0.002, 0.01, -6.144], [-0.051, 3.841, -6.122], [3.87, 11.542, -6.126], [-3.839, 7.711, -6.123], [-3.845, 11.538, -6.126], [3.86, 7.681, -6.112], [-0.004, 7.681, -6.135], [0.06, 11.535, -6.084], [0.0, 1.923, -4.76], [0.0, 5.77, -4.76], [-3.846, 5.77, -4.76], [-3.846, 9.616, -4.76], [3.846, 5.77, -4.76], [3.846, 9.616, -4.76], [0.0, 9.616, -4.76], [0.0, 13.462, -4.76], [-5.77, 5.77, -3.4], [1.923, 1.923, -3.4], [-1.923, 1.923, -3.4], [-1.923, 5.77, -3.4], [-1.923, 9.616, -3.4], [5.77, 5.77, -3.4], [1.923, 5.77, -3.4], [1.923, 9.616, -3.4], [-5.77, 7.693, -2.04], [1.923, 3.846, -2.04], [-1.923, 3.846, -2.04], [-1.923, 7.693, -2.04], [-1.923, 11.539, -2.04], [5.77, 7.693, -2.04], [1.923, 7.693, -2.04], [1.923, 11.539, -2.04], [3.846, 11.539, -0.68], [-3.846, 7.693, -0.68], [0.0, 0.0, -0.68], [0.0, 3.846, -0.68], [0.0, 7.693, -0.68], [0.0, 11.539, -0.68], [3.846, 3.846, -0.68], [3.846, 7.693, -0.68], [-3.846, 5.77, 0.68], [-3.846, 9.616, 0.68], [0.0, 1.923, 0.68], [0.0, 5.77, 0.68], [0.0, 9.616, 0.68], [0.0, 13.462, 0.68], [3.846, 5.77, 0.68], [3.846, 9.616, 0.68], [-1.923, 1.923, 2.04], [-1.923, 5.77, 2.04], [1.923, 13.462, 2.04], [-5.77, 9.616, 2.04], [1.923, 5.77, 2.04], [1.923, 9.616, 2.04], [-1.923, 9.616, 2.04], [5.77, 5.77, 2.04], [-1.923, 3.846, 3.4], [-1.923, 7.693, 3.4], [-5.77, 7.693, 3.4], [1.923, 3.846, 3.4], [1.923, 7.693, 3.4], [1.923, 11.539, 3.4], [-1.923, 11.539, 3.4], [5.77, 7.693, 3.4], [0.0, 0.0, 4.76], [0.0, 3.846, 4.76], [-3.846, 3.846, 4.76], [-3.846, 7.693, 4.76], [3.846, 3.846, 4.76], [3.846, 7.693, 4.76], [0.0, 7.693, 4.76], [0.0, 11.539, 4.76], [-0.031, 1.927, 6.106], [0.039, 5.777, 6.138], [-3.834, 5.763, 6.093], [-3.888, 9.633, 6.107], [3.862, 5.778, 6.184], [3.814, 9.596, 6.113], [0.008, 9.607, 6.097], [-0.008, 13.463, 6.14], [-5.745, 5.765, 7.427], [1.879, 1.955, 7.453], [-1.934, 9.631, 7.414], [1.894, 9.552, 7.47], [5.74, 9.558, 7.474], [-1.915, 5.703, 7.446], [1.932, 5.807, 7.561], [5.802, 5.856, 7.601], [1.994, 11.506, 8.706], [-5.852, 7.706, 8.736], [-2.05, 7.687, 8.66], [1.886, 3.841, 8.855], [-1.906, 3.731, 8.865], [-1.802, 11.504, 8.834], [1.956, 7.72, 8.957], [5.844, 7.839, 9.095], [-3.992, 7.694, 10.093], [3.798, 11.493, 10.195], [-3.86, 11.414, 10.196], [0.002, 3.629, 10.318], [0.376, 11.645, 10.352], [-7.39, 7.5, 10.463], [3.731, 7.743, 10.485], [-1.695, 5.879, 10.698], [-1.141, 1.558, 10.892], [-1.664, 9.398, 10.842], [0.722, 7.628, 11.006], [-1.941, 13.406, 10.951], [-4.606, 5.792, 11.304], [-4.443, 9.559, 11.602], [0.914, 1.911, 11.689], [4.397, 9.7, 11.646], [0.813, 13.369, 11.731], [0.855, 9.882, 11.831], [2.022, 5.12, 12.039], [-0.525, 6.442, 13.198], [4.558, 6.261, 13.382], [-0.335, 12.304, 13.395], [-3.401, 7.528, 13.478], [2.697, 11.656, 13.4], [7.224, 7.77, 13.534], [-0.797, 3.538, 13.518], [2.172, 8.18, 13.66], [1.998, 2.066, 13.62], [-0.404, 10.018, 13.705], [-3.077, 11.048, 13.781], [4.638, 9.72, 13.847], [-0.652, 7.915, 14.782], [-5.695, 7.716, 14.951], [4.662, 7.727, 15.05], [0.798, 5.868, 14.964], [0.806, 13.429, 15.064], [3.181, 5.766, 15.025], [-1.699, 13.412, 15.086], [-1.825, 5.814, 15.131], [-4.362, 5.823, 15.357], [1.977, 3.793, 15.29], [-3.029, 3.81, 15.494], [-0.506, 11.45, 15.563], [0.705, 1.822, 15.729], [-4.355, 9.504, 15.759], [-1.873, 9.552, 15.85], [-1.73, 1.819, 15.829], [0.786, 9.472, 15.888], [3.355, 9.521, 15.887], [2.117, 7.531, 16.304], [7.192, 7.514, 16.254], [-3.026, 7.561, 16.274], [2.026, 11.792, 16.881], [-0.472, 4.17, 16.834], [-3.093, 11.909, 16.918], [2.03, 5.403, 17.22], [-0.482, 13.128, 17.29], [-3.033, 5.427, 17.298], [-0.482, 7.304, 17.579], [4.647, 7.315, 17.735], [-5.631, 7.283, 17.664], [-0.476, 1.508, 17.917], [-3.122, 9.231, 17.923], [2.064, 9.214, 17.968], [-0.537, 10.47, 18.222], [4.649, 10.501, 18.191], [2.049, 2.779, 18.113], [-0.472, 14.797, 19.001], [-3.038, 7.119, 18.948], [2.044, 7.099, 18.947], [-1.76, 5.164, 19.358], [3.343, 5.166, 19.345], [0.786, 12.837, 19.375], [0.768, 5.156, 19.334], [-1.798, 12.855, 19.365], [-4.356, 5.176, 19.37], [-0.495, 3.16, 19.676], [-3.088, 10.849, 19.698], [2.072, 10.857, 19.722], [5.915, 8.832, 20.044], [-4.353, 8.829, 20.053], [0.797, 8.836, 20.068], [0.782, 1.154, 20.049], [-1.806, 8.844, 20.057], [3.34, 8.835, 20.062], [-0.51, 6.9, 20.423], [4.618, 6.886, 20.508], [-5.66, 6.887, 20.462], [-0.499, 11.23, 21.269], [-3.067, 3.546, 21.254], [2.072, 3.525, 21.22], [-0.488, 4.796, 21.492], [4.626, 4.769, 21.49], [2.067, 12.495, 21.532], [-3.085, 6.709, 21.772], [2.038, 6.69, 21.783], [-0.51, 14.373, 21.815], [4.652, 8.61, 22.145], [-5.623, 8.564, 22.152], [-0.525, 8.574, 22.13], [-3.066, 9.854, 22.466], [2.063, 9.852, 22.45], [-0.484, 2.118, 22.365], [4.625, 6.467, 23.101], [-5.736, 6.469, 23.215], [-0.5, 6.466, 23.179], [-4.348, 4.576, 23.644], [0.778, 4.513, 23.622], [-1.839, 12.184, 23.649], [-1.796, 4.536, 23.567], [3.346, 4.506, 23.628], [0.815, 12.168, 23.688], [4.615, 10.245, 24.017], [2.044, 2.523, 23.978], [-0.512, 10.228, 23.962]]}}], "notes_on_the_results": {"notes": ["in its cell the two crystals have mixed, so the interface isn't abrupt: the barrier there is that of the mixed layer found, and not of the contact's own crystal and face, and the interface energy includes the heat of that reaction, as far as this thin cell and short search let it go", "the search could add or remove atoms at the chemical potentials given, as if from a reservoir, and the interface energy includes what that gained; had the two crystals been their only source, with pure elements left over, the same cells would give 0.36 J/m², or less if those elements reacted in turn"]}, "run_times": ["structure search with the learned potential PET-MAD (269 atoms): 1,883 s on 16 vCPUs (AMD EPYC).", "r²SCAN relaxation in our DFT code (269 atoms): 599 s on 60 vCPUs (AMD EPYC).", "r²SCAN single point in our DFT code (269 atoms): 3,815 s on 60 vCPUs (AMD EPYC)."]}